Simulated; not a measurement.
{"formula": "SrRh2As2", "space_group": "I4/mmm", "property": "optical response and colour of a metal", "method": {"name": "r²SCAN", "program": "dft", "known_error": "In our tests on 21 metals, its reflectance near 633 nm missed the measured one by 4 percentage points in the median, but by 19 to 28 in copper, TiN and AuAl₂, and in an earlier test by 38 in VN."}, "notes": ["The spectrum is that of independent particles, without local fields or spin–orbit coupling. The free electrons' damping isn't calculated, but taken as 0.1 eV. The transitions between bands are smeared by 0.1 eV, and their lifetimes, which would smooth peaks and dips, are left out.", "A reflectance is a flat surface's at normal incidence, and the colour is that of its mirror reflection in daylight. They and ε are means over polarisations. The film is free-standing and has that mean ε, and the sunlight is AM1.5G. The sphere is far smaller than the wavelength, and a value for a range is a mean over photon energy.", "The lowest plasmon is taken as the first energy at which ε₁ rises through zero with an ε₂ under 2, or under 5 if that zero is sharp. The strongest peak of energy loss can lie far higher. Over 8 eV ε₁ often grazes zero, so the plasmon can be many eV wide, and another zero could have counted. Its energy hasn't been tested against measurement.", "The remaining notes are on the crystal's structure and ground state.", "A real form can lie above another if it is made at high pressure or temperature. DFT can also misrank two forms, as r²SCAN puts rutile above anatase, and hcp Co above bcc."], "structure": {"cell": {"a": 4.057, "c": 12.102}, "sites": [["Sr", "2a", 0, 0, 0], ["Rh", "4d", 0, 0.5, 0.25], ["As", "4e", 0, 0, 0.3631]], "relaxed_in": "r²SCAN", "starting_structure": "a calculated one from the Materials Project"}, "values": {"unscreened_plasma_energy_of_free_electrons_eV": 4.1, "least_unscreened_plasma_energy_over_polarisations_eV": 4.02, "polarisation_of_plasmon_and_onset": "none, as they are those of the mean ε", "lowest_plasmon_eV": 15.64, "interband_onset_eV": null, "reflectance_percent": {"450 nm": 39, "550 nm": 42, "633 nm": 46, "650 nm": 46}, "permittivity_at_633_nm": {"ε1": 2.5, "ε2": 12}, "interband_ε2": {"0.5 eV": 46, "0.75 eV": 25, "1 eV": 18, "1.25 eV": 13, "1.5 eV": 12, "2 eV": 12, "3 eV": 9.8, "5 eV": 6.8}, "colour_CIELAB": {"L*": 71, "a*": 0, "b*": 4, "C*": 4}, "sunlight_absorbed_by_an_opaque_piece_percent": 49, "daylight_through_a_10_nm_film_percent": 34, "width_of_hyperbolic_range_eV": 0.0, "absorption_of_a_small_sphere_in_water_um2_per_um3": {"400 to 700 nm": 20, "700 to 1350 nm": 9.2}, "mean_interband_ε2_from_800_to_2500_nm": 21}, "ground_state": {"method": "r²SCAN", "program": "dft", "energy_above_hull_meV_per_atom": 8, "magnetic_order": "none"}, "notes_on_the_results": {"notes": ["The free electrons' plasma energy is 4.10 eV (4.1 across c and 4.0 along c). The mean ε₁ first rises through zero at 1.55 eV, but with an ε₂ of 12 that is too damped to count as a plasmon. The lowest zero that is sharp, or has little loss, is the plasmon at 15.64 eV.", "The mean ε₂ of the transitions between bands is already over 1 at 0.3 eV, the lowest energy that is looked at, so no onset is given. A clear window, in which it stays under 1 just above the plasmon, is looked for only where the plasmon lies under 5 eV.", "At 633 nm, by axis, ε is 5.4 + 15i across c and −3.4 + 7.3i along c. Depending on the polarisation, it reflects 44% across c and 50% along c, a contrast of 6 points.", "The absorption of a small sphere of it in water has no strong, clear peak between 0.5 and 5 eV, but rises to 65 μm² per μm³ by 5 eV. The sphere's plasmon needs ε₁ near −3.5 and a small ε₂.", "From 3.53 eV to 5.36 eV, ε₁ is negative for one polarisation and positive for another, and that is the widest of several such stretches. But to count as hyperbolic it has to be larger in size than ε₂ in both, and no such range is 0.05 eV wide. Within that stretch it comes nearest at 4.32 eV, where ε is −2.8 + 6.4i across c and 8.0 + 8.3i along c.", "The remaining notes are on the crystal's structure and ground state.", "The crystal lies 8 meV per atom above another structure of this formula, one from our own calculations in space group P2_1/c."]}, "run_times": {"this_property": ["r²SCAN single point with independent-particle optics (5 atoms, 576 k-points, 45 empty bands): 3.5 min on 4 vCPUs (AMD EPYC)."]}}